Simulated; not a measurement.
{"formula": "Cs2NaAlP2", "space_group": "Ibam", "property": "orbital make-up of the electronic states", "method": {"name": "r²SCAN+rVV10, with Löwdin's projections of the states", "program": "our DFT code", "known_error": "In our tests on 61 crystals, our DFT code and VASP agreed within 0.05 eV on a centre and 1 point on a share nine times in ten, but another choice of orbitals often changes a share by 10 to 60% of itself, and typically moves a centre by 0.1 eV, or by 0.3 for an early metal's d and 0.7 for a metal's p."}, "notes": ["Our DFT code projects the states on free atoms' orbitals, made orthogonal by Löwdin's method, and our own script averages over energy, so counts and shares are approximate.", "A shell's centre is the mean energy of the middle 80% of its filled states, over all its element's atoms, and its marks are the means around their 10% and 90% points. Its count includes its share of the bonds, so a formally empty shell has one too.", "Energies are from the valence-band top, and states are counted down to −17 eV. A shell may have gaps between its marks, so its centre is a mean and needn't be a level. Weight in a distant band can pull a mark far out, and the centre too.", "The shares of the highest filled and the lowest empty state are means over any states that are degenerate with them. Those within 0.3 eV can differ, since a flatter band nearby can outweigh that state.", "The empty d shell of Cs isn't projected on, so the other atoms' shares take in part of that weight.", "These states are calculated without spin–orbit coupling, which would split Cs 5p.", "The remaining notes are on the crystal's structure and ground state.", "The gap in r²SCAN+rVV10 is typically 20 to 30% too narrow, by our tests."], "caution": "Some of these results are doubtful; see the notes after them.", "structure": {"cell": {"a": 6.693, "b": 16.016, "c": 6.361}, "sites": [["Cs", "8j", 0.2256, 0.1764, 0], ["Na", "4a", 0, 0, 0.25], ["Al", "4b", 0.5, 0, 0.25], ["P", "8j", 0.1969, 0.4188, 0]], "relaxed_in": "r²SCAN+rVV10", "starting_structure": "a calculated one, made by putting other elements into a structure from the Materials Project or the Crystallography Open Database and relaxing it with the learned potential PET-OMat"}, "values": {"filled_shells": {"Cs 5p": {"electrons_per_atom": 5.9, "centre_eV": -9.54, "lower_mark_eV": -10.2, "upper_mark_eV": -8.8}, "Al 3p": {"electrons_per_atom": 1.9, "centre_eV": null, "lower_mark_eV": null, "upper_mark_eV": -1.2}, "P 3p": {"electrons_per_atom": 4.5, "centre_eV": -1.37, "lower_mark_eV": -3.6, "upper_mark_eV": -0.3}}, "shares_within_0.3_eV_of_the_valence_band_top_percent": {"P 3p": 92, "the rest": 7}, "shares_within_0.3_eV_of_the_conduction_band_bottom_percent": {"P 3p": 3, "Al 3p": 2, "the rest": 95}, "shares_of_the_highest_filled_state_percent": {"P 3p": 94, "the rest": 6}, "shares_of_the_lowest_empty_state_percent": {"P 3p": 1, "the rest": 99}}, "ground_state": {"method": "r²SCAN+rVV10", "program": "our DFT code", "energy_above_hull_meV_per_atom": 0, "magnetic_order": "none"}, "notes_on_the_results": {"notes": ["Part of Al 3p lies far down, among the s bands, which pull its lower mark down to −10.0 eV, and can pull its centre too, which comes out at −4.60 eV, so neither is given as a value.", "The highest energy at which Cs 5p holds most of the states is −8.84 eV, with no empty range between that and the next filled states.", "The rest of the states lies in shells that aren't named, such as most elements' outer s, or in no orbital, as between the atoms. At the conduction-band bottom it is so large that the named shells are a poor description. Most metals' empty p shells aren't projected on, so their neighbours' counts and shares take in part of that weight.", "The remaining notes are on the crystal's structure and ground state.", "The crystal's strongest bonds, judged by their lengths, formed layers before its relaxation, and now form a three-dimensional network."]}, "run_times": {"this_property": ["Our DFT code, r²SCAN+rVV10 single point with density of states (12 atoms, 5×5×5 k-mesh, 10×10×10 k-mesh for the density of states): 24 s on 16 vCPUs (AMD EPYC)."]}}